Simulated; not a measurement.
{"formula": "C4H22Cl3O10Pr", "space_group": "P-1", "property": "electric field gradients and quadrupole couplings", "method": {"name": "r²SCAN+rVV10", "program": "our DFT code", "known_error": "In our tests on 74 crystals, 83 quadrupole couplings of various elements lay typically 10% from the measured ones, and within 25% four times in five, though small ones can be far off."}, "notes": ["The gradients are for atoms at rest. Vzz is the tensor's principal value of largest size. A coupling is the size of eQVzz/h, for the isotope's tabulated quadrupole moment Q (Stone, IAEA, INDC(NDS)-0833, 2021). A site's number counts its element's sites in the structure's order.", "Our tests had no ²H. Where water or a CH₃, NH₃ or NH₄ group turns, a measured coupling is an average, and can be far smaller.", "Any hyperfine field from the 4f moments of Pr is left out.", "The remaining notes are on the crystal's structure and ground state.", "Pr is calculated as trivalent, with its 4f electrons held in the core, so their moment and levels are left out. Its PAW file is pslibrary's, regenerated with an added f projector that was set by agreement with VASP.", "Pr's filled 4f level can really lie above the anions' bands, and narrow the gap greatly.", "The gap in r²SCAN+rVV10 is usually too narrow, unless a real 4f level lies inside it."], "caution": "Some of these results are doubtful; see the notes after them.", "structure": {"cell": {"a": 7.393, "b": 10.087, "c": 10.25, "alpha": 85.45, "beta": 85.3, "gamma": 79.24}, "sites": [["Pr", "2i", 0.2345, 0.2421, 0.2549], ["H", "2i", 0.0231, 0.2585, 0.5351], ["H", "2i", 0.0744, 0.8001, 0.2543], ["H", "2i", 0.0697, 0.431, 0.6291], ["H", "2i", 0.089, 0.5356, 0.8491], ["H", "2i", 0.0932, 0.5199, 0.1185], ["H", "2i", 0.1029, 0.9778, 0.3788], ["H", "2i", 0.1203, 0.1409, 0.6839], ["H", "2i", 0.0964, 0.2308, 0.9804], ["H", "2i", 0.1336, 0.7782, 0.8621], ["H", "2i", 0.129, 0, 0.0681], ["H", "2i", 0.1878, 0.8127, 0.7144], ["H", "2i", 0.2184, 0.0227, 0.9032], ["H", "2i", 0.2606, 0.9939, 0.464], ["H", "2i", 0.274, 0.5825, 0.4973], ["H", "2i", 0.3592, 0.2468, 0.7298], ["H", "2i", 0.3751, 0.4095, 0.5263], ["H", "2i", 0.3941, 0.504, 0.2992], ["H", "2i", 0.4162, 0.1662, 0.6041], ["H", "2i", 0.4353, 0.3537, 0.0072], ["H", "2i", 0.4345, 0.8708, 0.0577], ["H", "2i", 0.4714, 0.5925, 0.8816], ["H", "2i", 0.513, 0.9638, 0.2273], ["C", "2i", 0.08, 0.4453, 0.5219], ["C", "2i", 0.2331, 0.0427, 0.0048], ["C", "2i", 0.267, 0.479, 0.4764], ["C", "2i", 0.4224, 0.9808, 0.0475], ["O", "2i", 0.0113, 0.8438, 0.3325], ["O", "2i", 0.0448, 0.4359, 0.1402], ["O", "2i", 0.0674, 0.3216, 0.4658], ["O", "2i", 0.0824, 0.8099, 0.7778], ["O", "2i", 0.1684, 0.0455, 0.4083], ["O", "2i", 0.2119, 0.1851, 0.0192], ["O", "2i", 0.2905, 0.4627, 0.3381], ["O", "2i", 0.3551, 0.1605, 0.6924], ["O", "2i", 0.4337, 0.0323, 0.1722], ["O", "2i", 0.4524, 0.3425, 0.1011], ["Cl", "2i", 0.1631, 0.7121, 0.0775], ["Cl", "2i", 0.3676, 0.4339, 0.8033], ["Cl", "2i", 0.4404, 0.8307, 0.5874]], "relaxed_in": "r²SCAN+rVV10", "starting_structure": "a measured one from the Crystallography Open Database"}, "values": {"sites": {"Pr": {"Vzz_1e21_V_per_m2": null}, "H1": {"Vzz_1e21_V_per_m2": 2.86, "asymmetry": 0.16, "isotope": "2H", "quadrupole_coupling_size_MHz": 0.198, "highest_NQR_line_MHz": 0.156}, "H2": {"Vzz_1e21_V_per_m2": 3.33, "asymmetry": 0.11, "isotope": "2H", "quadrupole_coupling_size_MHz": 0.23, "highest_NQR_line_MHz": 0.179}, "H3": {"Vzz_1e21_V_per_m2": 2.58, "asymmetry": 0.07, "isotope": "2H", "quadrupole_coupling_size_MHz": 0.179, "highest_NQR_line_MHz": 0.137}, "H4": {"Vzz_1e21_V_per_m2": 3.66, "asymmetry": 0.13, "isotope": "2H", "quadrupole_coupling_size_MHz": 0.253, "highest_NQR_line_MHz": 0.198}, "H5": {"Vzz_1e21_V_per_m2": 3.43, "asymmetry": 0.14, "isotope": "2H", "quadrupole_coupling_size_MHz": 0.237, "highest_NQR_line_MHz": 0.186}, "H6": {"Vzz_1e21_V_per_m2": 3.17, "asymmetry": 0.14, "isotope": "2H", "quadrupole_coupling_size_MHz": 0.219, "highest_NQR_line_MHz": 0.172}, "H7": {"Vzz_1e21_V_per_m2": 3.35, "asymmetry": 0.12, "isotope": "2H", "quadrupole_coupling_size_MHz": 0.232, "highest_NQR_line_MHz": 0.181}, "H8": {"Vzz_1e21_V_per_m2": 3.11, "asymmetry": 0.14, "isotope": "2H", "quadrupole_coupling_size_MHz": 0.215, "highest_NQR_line_MHz": 0.169}, "H9": {"Vzz_1e21_V_per_m2": 3.64, "asymmetry": 0.13, "isotope": "2H", "quadrupole_coupling_size_MHz": 0.251, "highest_NQR_line_MHz": 0.197}, "H10": {"Vzz_1e21_V_per_m2": 2.64, "asymmetry": 0.05, "isotope": "2H", "quadrupole_coupling_size_MHz": 0.182, "highest_NQR_line_MHz": 0.139}, "H11": {"Vzz_1e21_V_per_m2": 3.71, "asymmetry": 0.13, "isotope": "2H", "quadrupole_coupling_size_MHz": 0.256, "highest_NQR_line_MHz": 0.2}, "H12": {"Vzz_1e21_V_per_m2": 2.67, "asymmetry": 0.06, "isotope": "2H", "quadrupole_coupling_size_MHz": 0.185, "highest_NQR_line_MHz": 0.141}, "H13": {"Vzz_1e21_V_per_m2": 3.86, "asymmetry": 0.11, "isotope": "2H", "quadrupole_coupling_size_MHz": 0.267, "highest_NQR_line_MHz": 0.208}, "H14": {"Vzz_1e21_V_per_m2": 2.64, "asymmetry": 0.06, "isotope": "2H", "quadrupole_coupling_size_MHz": 0.183, "highest_NQR_line_MHz": 0.14}, "H15": {"Vzz_1e21_V_per_m2": 3.39, "asymmetry": 0.11, "isotope": "2H", "quadrupole_coupling_size_MHz": 0.234, "highest_NQR_line_MHz": 0.182}, "H16": {"Vzz_1e21_V_per_m2": 2.67, "asymmetry": 0.05, "isotope": "2H", "quadrupole_coupling_size_MHz": 0.185, "highest_NQR_line_MHz": 0.141}, "H17": {"Vzz_1e21_V_per_m2": 3.46, "asymmetry": 0.17, "isotope": "2H", "quadrupole_coupling_size_MHz": 0.239, "highest_NQR_line_MHz": 0.19}, "H18": {"Vzz_1e21_V_per_m2": 3.53, "asymmetry": 0.1, "isotope": "2H", "quadrupole_coupling_size_MHz": 0.244, "highest_NQR_line_MHz": 0.189}, "H19": {"Vzz_1e21_V_per_m2": 3.69, "asymmetry": 0.13, "isotope": "2H", "quadrupole_coupling_size_MHz": 0.255, "highest_NQR_line_MHz": 0.199}, "H20": {"Vzz_1e21_V_per_m2": 2.59, "asymmetry": 0.06, "isotope": "2H", "quadrupole_coupling_size_MHz": 0.179, "highest_NQR_line_MHz": 0.137}, "H21": {"Vzz_1e21_V_per_m2": 3.66, "asymmetry": 0.14, "isotope": "2H", "quadrupole_coupling_size_MHz": 0.253, "highest_NQR_line_MHz": 0.199}, "H22": {"Vzz_1e21_V_per_m2": 2.89, "asymmetry": 0.19, "isotope": "2H", "quadrupole_coupling_size_MHz": 0.2, "highest_NQR_line_MHz": 0.159}, "C1": {"Vzz_1e21_V_per_m2": 4.13, "asymmetry": 0.22}, "C2": {"Vzz_1e21_V_per_m2": 4.18, "asymmetry": 0.12}, "C3": {"Vzz_1e21_V_per_m2": 4.27, "asymmetry": 0.18}, "C4": {"Vzz_1e21_V_per_m2": 4.13, "asymmetry": 0.25}, "O1": {"Vzz_1e21_V_per_m2": -11.9, "asymmetry": 0.88, "isotope": "17O", "quadrupole_coupling_size_MHz": 7.37, "highest_NQR_line_MHz": 1.99}, "O2": {"Vzz_1e21_V_per_m2": -14.2, "asymmetry": 0.7, "isotope": "17O", "quadrupole_coupling_size_MHz": 8.79, "highest_NQR_line_MHz": 2.45}, "O3": {"Vzz_1e21_V_per_m2": -15.3, "asymmetry": 0.94, "isotope": "17O", "quadrupole_coupling_size_MHz": 9.47, "highest_NQR_line_MHz": 2.53}, "O4": {"Vzz_1e21_V_per_m2": -14.6, "asymmetry": 0.71, "isotope": "17O", "quadrupole_coupling_size_MHz": 9.07, "highest_NQR_line_MHz": 2.52}, "O5": {"Vzz_1e21_V_per_m2": -14.1, "asymmetry": 0.75, "isotope": "17O", "quadrupole_coupling_size_MHz": 8.74, "highest_NQR_line_MHz": 2.41}, "O6": {"Vzz_1e21_V_per_m2": -15.3, "asymmetry": 0.93, "isotope": "17O", "quadrupole_coupling_size_MHz": 9.48, "highest_NQR_line_MHz": 2.54}, "O7": {"Vzz_1e21_V_per_m2": -16.5, "asymmetry": 0.84, "isotope": "17O", "quadrupole_coupling_size_MHz": 10.2, "highest_NQR_line_MHz": 2.77}, "O8": {"Vzz_1e21_V_per_m2": -12.4, "asymmetry": 0.87, "isotope": "17O", "quadrupole_coupling_size_MHz": 7.68, "highest_NQR_line_MHz": 2.08}, "O9": {"Vzz_1e21_V_per_m2": -15.7, "asymmetry": 0.9, "isotope": "17O", "quadrupole_coupling_size_MHz": 9.7, "highest_NQR_line_MHz": 2.61}, "O10": {"Vzz_1e21_V_per_m2": -14.7, "asymmetry": 0.69, "isotope": "17O", "quadrupole_coupling_size_MHz": 9.08, "highest_NQR_line_MHz": 2.53}, "Cl1": {"Vzz_1e21_V_per_m2": 1.57, "asymmetry": 0.55, "Vzz_axis": "along c", "isotope": "35Cl", "quadrupole_coupling_size_MHz": 3.09, "highest_NQR_line_MHz": 1.62}, "Cl2": {"Vzz_1e21_V_per_m2": -2.58, "asymmetry": 0.77, "Vzz_axis": "at 87° to the line to its nearest atom, an H", "isotope": "35Cl", "quadrupole_coupling_size_MHz": 5.11, "highest_NQR_line_MHz": 2.79}, "Cl3": {"Vzz_1e21_V_per_m2": -4.36, "asymmetry": 0.35, "Vzz_axis": "at 79° to the line to its nearest atom, an H", "isotope": "35Cl", "quadrupole_coupling_size_MHz": 8.62, "highest_NQR_line_MHz": 4.4}}}, "ground_state": {"method": "r²SCAN+rVV10", "program": "our DFT code", "energy_above_hull_meV_per_atom": 67, "magnetic_order_without_4f_moments": "none"}, "notes_on_the_results": {"notes": ["In 10²¹ V/m², Vzz comes out as +8.5 (asymmetry 0.48) at Pr. That isn't given as a value, since the 4f electrons are frozen as a round shell, which leaves out their own gradient.", "By Löwdin's projections, Cl1's p orbital along the axis of Vzz holds 1.86 electrons, and the two across it 1.88 each on average; Cl2's p orbital along the axis of Vzz holds 1.91 electrons, and the two across it 1.85 each on average; Cl3's p orbital along the axis of Vzz holds 1.94 electrons, and the two across it 1.84 each on average. These counts move charge from anions to cations, so they compare only between sites with like neighbours, and to about 0.03 electron. In our tests an imbalance of under 0.2 electron followed the gradient poorly.", "Where the asymmetry is near 1, Vzz's sign and axis say little."]}, "run_times": {"this_property": ["Our DFT code, r²SCAN+rVV10 single point with electric field gradients (80 atoms, 60 k-points): 50 s on 16 vCPUs (AMD EPYC).", "Our DFT code, r²SCAN+rVV10 single point (80 atoms, 60 k-points): 69 s on 16 vCPUs (AMD EPYC).", "Together these used 32 vCPU-minutes."]}}